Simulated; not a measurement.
{"molecule": "Ti(OMe)2", "what": "How dimethoxotitanium ionises, takes up an electron and breaks into ions, in the gas", "formula": "C2H6O2Ti", "ligands": {"OMe": "methoxo"}, "about": "Each species is calculated as one molecule in vacuum, in its lowest form found. Molecules are chosen to fill series, and some have never been made.", "series": ["The ions of M(OMe)2, in the gas", "The ions of Ti(OMe)X, in the gas", "The ions of TiX2, in the gas", "The ions of TiCp₂₋ₙ(OMe)ₙ, in the gas", "The ions of TiClₙ(OMe)2, in the gas", "The ions of TiCl₂₋ₙ(OMe)ₙ, in the gas", "The ions of Ti(OMe)ₙ, in the gas", "Ions by the loss of OMe from M(OMe)2, in the gas", "Ions by the loss of OMe from Ti(OMe)X, in the gas", "Ions by the loss of X from Ti(OMe)X, in the gas", "Ions by the loss of X from TiX2, in the gas", "Ions by the loss of OMe from TiClₙ(OMe)2, in the gas", "Ions by the loss of OMe from Ti(OMe)ₙ, in the gas"], "method": {"program": "PySCF 2.15.1, with density fitting. Our own code converges most of its orbitals, by direct minimisation, moves the atoms, and does some of its sums in a faster order.", "structures": "Relaxed in ωB97X-D3(BJ) and def2-TZVP (def2-SVP on C and H past 12 atoms), with core potentials beyond Kr, and with diffuse s and p functions for an anion. Differences of its forces gave the harmonic vibrations. Hirshfeld's charges and spins rest on spherical, spin-restricted Hartree–Fock atoms in their ground configurations, with fractional fillings.", "search": "A neutral's shapes, conformers and spins were searched with the learned potential OrbMol-v2, and then with DFT. Each ion was relaxed in its likely spins, first in def2-SVP, from the neutral's structure, from forms that the potential proposed and, with up to 8 atoms, from stretched and bent ones. It's the lowest form that any start reached, even if its bonds changed. Other isomers weren't searched for, and may lie lower.", "energies": "Differences of single points on those structures, with all electrons and scalar relativity (X2C), in x2c-TZVPPall with diffuse s, p and d functions (on H, x2c-TZVPall with a diffuse s). Each electronic state is the lowest found in ωB97X-D3(BJ), and the other methods start from it. Open shells are unrestricted, and so is a singlet where that was found to lower it. The main method is ωB97M-V, whose VV10 term is added after convergence, and B2GP-PLYP is a double hybrid. Each species has the spin that is lowest in ωB97M-V, unless all three other functionals put another lower. PBE0, and r²SCAN more so, tend to spread a hole or an extra electron too widely, which makes such ions too stable. An anion counts only if it holds its electron, in ωB97M-V and at its own structure, since the energy of one that doesn't depends on the basis.", "CCSD(T)": "On BHandHLYP's determinant of the same state, in x2c-QZVPPall with diffuse s to f functions (on H, x2c-TZVPPall with diffuse s and p). The empty orbitals are cut to the natural ones with fillings over about 10⁻⁴, and MP2 adds the rest. The valence is correlated, with the outer core of groups 1 to 12 and the filled d shell of groups 13 and 14. It isn't extrapolated to a complete basis.", "shared_terms": "Every method's value includes the same spin–orbit shift, from two-component X2C with Boettger's screening, in a split-valence basis, with 30% exact and 70% non-collinear Slater exchange, whose spin part is scaled where a transition metal's spin would otherwise change. In tests that scaling itself lowered a state by up to 0.14 eV (2% of an ionisation energy), and which states had it isn't recorded. The shift can also miss much of a degenerate level's lowering, which matters most in small radicals of heavy metals. Adiabatic values and thresholds are for 0 K, with the same unscaled zero-point energies. Vertical ones have none. An affinity is positive where the anion lies below the neutral.", "neutrals_whose_search_was_refined_in_PBE0-D3(BJ)_in_dft": ["Ti(OMe)2", "OCH3"]}, "checks_against_measurements": ["On 24 measured vertical ionisation energies of transition metals' compounds (d⁰ and d¹⁰ halides and oxides, metallocenes and two carbonyls), ωB97M-V is off by a mean of 0.22 eV (2.3%), which passes the limit of 5% that was set beforehand, as do its trends. It had no case like this one, so this counts as unchecked.", "On 23 measured adiabatic ionisation energies of transition metals' compounds (small oxides, carbonyls, Cp compounds and three monofluorides), ωB97M-V is off by a mean of 0.22 eV (2.9%), which passes the limit of 5% that was set beforehand, as do its trends. It had no case like this one, so this counts as unchecked.", "On 36 measured adiabatic electron affinities of transition metals' compounds (mostly oxides and carbonyls, with only two halides), ωB97M-V is off by a mean of 0.20 eV (9.8%), which passes the limit of 12% that was set beforehand, as do its trends. It had no case like this one, so this counts as unchecked.", "On 14 measured vertical detachment energies (two thirds of them of metal halides' closed-shell anions), ωB97M-V is off by a mean of 0.13 eV (2.7%), but that is too few to judge. It gave no value for 1 more. Its mean signed error is -2.0%, and its largest is 0.22 eV. Its differences between related molecules are 17% off, and 5 of the 5 that are clearly not zero have the right sign. The other methods' mean errors are PBE0-D3(BJ) 11.1% on 14, r²SCAN-D4 15.0% on 14, B2GP-PLYP-D3(BJ) 5.4% on 14, CCSD(T) 1.2% on 14.", "On 16 measured thresholds of dissociative ionisation (of halomethanes, three hydrides and three carbonyls), ωB97M-V is off by a mean of 0.25 eV (2.1%), which passes the limit of 3% that was set beforehand, as do its trends. It had no case like this one, so this counts as unchecked.", "Vertical affinities and the other thresholds have no check of their own."], "check_of_the_search": "120 of these molecules, of up to 25 atoms, were drawn at random and calculated again from other starts, with twice the search. Of 63 main-group ones, 59 kept their ionisation energies and adiabatic affinity within 0.05 eV (about 0.5% of an ionisation energy), and in 1 a value changed by over 0.2 eV or only one search found the ion. Of 57 with a transition metal, 54 kept their ionisation energies and adiabatic affinity within 0.05 eV (about 0.5% of an ionisation energy), and in none a value changed by over 0.2 eV or only one search found the ion.", "check_in_a_second_code": "Psi4 1.11 repeated ωB97M-V's single points for 56 small molecules drawn at random, from its own first guess and with no search for the electronic state. Of 99 adiabatic ionisation energies and affinities, 88 agree within 0.02 eV (about 0.2% of an ionisation energy, or 1% of an affinity), and 9 differ by over 0.1 eV. In 8 of those Psi4's total energies are the higher, as they would be if it stopped in a higher state. The median difference is 0.3 meV. ", "doubts": ["Some of these results are doubtful; see the notes after them."], "ionisation": {"vertical_ionisation_energy": {"eV": {"ωB97M-V": 6.52, "PBE0-D3(BJ)": 6.55, "r²SCAN-D4": 6.54, "B2GP-PLYP-D3(BJ)": 6.5, "CCSD(T)": 6.58}, "agreement": "They agree on its sign, and span 0.08 eV (1% of ωB97M-V's).", "of_which_eV": {"spin–orbit": 0.0}}, "adiabatic_ionisation_energy": {"eV": {"ωB97M-V": 6.35, "PBE0-D3(BJ)": 6.38, "r²SCAN-D4": 6.33, "B2GP-PLYP-D3(BJ)": 6.34, "CCSD(T)": 6.37}, "agreement": "They agree on its sign, and span 0.05 eV (1% of ωB97M-V's).", "of_which_eV": {"zero-point": 0.03, "spin–orbit": 0.0}}, "the_ion's_relaxation_from_the_neutral's_structure_in_ωB97M-V_eV": -0.2, "the_orbital_that_is_emptied_in_ωB97M-V": {"percent_on": {"Ti 4s": 52, "Ti 3d": 45}, "rms_radius_Å": 1.6, "without_that_electron_it_is_a": "doublet"}}, "attachment": {"vertical_electron_affinity": {"eV": {"ωB97M-V": 0.5, "PBE0-D3(BJ)": 0.33, "r²SCAN-D4": 0.28, "B2GP-PLYP-D3(BJ)": 0.32, "CCSD(T)": 0.53}, "agreement": "They agree on its sign, and span 0.25 eV (50% of ωB97M-V's).", "of_which_eV": {"spin–orbit": 0.0}}, "adiabatic_electron_affinity": {"eV": {"ωB97M-V": 0.58, "PBE0-D3(BJ)": 0.39, "r²SCAN-D4": 0.34, "B2GP-PLYP-D3(BJ)": 0.39, "CCSD(T)": 0.57}, "agreement": "They agree on its sign, and span 0.24 eV (41% of ωB97M-V's).", "of_which_eV": {"zero-point": 0.04, "spin–orbit": 0.0}}, "anion's_vertical_detachment_energy": {"eV": {"ωB97M-V": 0.57, "PBE0-D3(BJ)": 0.38, "r²SCAN-D4": 0.34, "B2GP-PLYP-D3(BJ)": 0.39, "CCSD(T)": 0.59}, "agreement": "They agree on its sign, and span 0.25 eV (44% of ωB97M-V's).", "of_which_eV": {"spin–orbit": 0.0}}, "the_ion's_relaxation_from_the_neutral's_structure_in_ωB97M-V_eV": -0.04, "the_extra_electron's_orbital_in_the_relaxed_anion_in_ωB97M-V": {"percent_on": {"Ti 4s": 61, "Ti 3d": 29, "beyond the free atoms' filled and partly filled shells": 8}, "rms_radius_Å": 2.5, "without_that_electron_it_is_a": "triplet"}}, "breaking": {"a_threshold_is": "The least energy that an electron has to bring, for two parts at rest in their lowest forms. An ion can appear later than that, since no barrier or rate of breaking is calculated, and attachment happens only at the molecule's resonances, which aren't calculated either. A negative threshold means that the step gives out energy. To break a bond into neutrals or an ion pair, an electron usually has to excite the molecule first, which can take several eV more than the energy given. Only the breaks that are listed were calculated, and another, such as one within a ligand or the loss of H2 or HX, may need less.", "breaks": [{"parts": [{"species": "Ti(OMe)", "name": "methoxotitanium", "spins": {"Ti(OMe)": "quartet", "Ti(OMe)⁺": "triplet", "Ti(OMe)⁻": "triplet"}, "in_ωB97M-V_eV": {"adiabatic ionisation energy": 6.04, "adiabatic electron affinity": 0.77}}, {"species": "OCH3", "name": "methoxy radical", "spins": {"OCH3": "doublet", "OCH3⁺": "singlet", "OCH3⁻": "singlet"}, "in_ωB97M-V_eV": {"adiabatic ionisation energy, to OCH3⁺ (rearranged)": 7.17, "adiabatic electron affinity": 1.46}, "notes": ["OCH3⁺ has 1 stretched or broken C–H bond (1.89 Å) and 1 new O–H contact at a bonding distance (0.98 Å).", "In the search's def2-SVP, the lowest form with the neutral's bonds is a triplet 3.5 eV higher, which may not be a minimum."]}], "thresholds": [{"bond dissociation energy at 0 K": "Ti(OMe)2 → Ti(OMe) + OCH3", "eV": {"ωB97M-V": 4.88, "PBE0-D3(BJ)": 4.77, "r²SCAN-D4": 4.84, "B2GP-PLYP-D3(BJ)": 5.13, "CCSD(T)": 5.27}, "agreement": "They agree on its sign, and span 0.50 eV (10% of ωB97M-V's).", "of_which_eV": {"zero-point": -0.16, "spin–orbit": 0.0}}, {"dissociative ionisation": "e⁻ + Ti(OMe)2 → Ti(OMe)⁺ + OCH3 + 2 e⁻", "eV": {"ωB97M-V": 10.92, "PBE0-D3(BJ)": 10.87, "r²SCAN-D4": 10.87, "B2GP-PLYP-D3(BJ)": 11.1, "CCSD(T)": 11.27}, "agreement": "They agree on its sign, and span 0.40 eV (4% of ωB97M-V's).", "of_which_eV": {"zero-point": -0.13, "spin–orbit": 0.0}, "dissociation_energy_of_Ti(OMe)2⁺_into_these_in_ωB97M-V_eV": 4.57}, {"dissociative ionisation": "e⁻ + Ti(OMe)2 → Ti(OMe) + OCH3⁺ (rearranged) + 2 e⁻", "eV": {"ωB97M-V": 12.05, "PBE0-D3(BJ)": 12.13, "r²SCAN-D4": 12.28, "B2GP-PLYP-D3(BJ)": 12.3, "CCSD(T)": 12.41}, "agreement": "They agree on its sign, and span 0.36 eV (3% of ωB97M-V's).", "of_which_eV": {"zero-point": -0.04, "spin–orbit": 0.0}, "dissociation_energy_of_Ti(OMe)2⁺_into_these_in_ωB97M-V_eV": 5.7}, {"dissociative attachment": "e⁻ + Ti(OMe)2 → Ti(OMe)⁻ + OCH3", "eV": {"ωB97M-V": 4.1, "PBE0-D3(BJ)": 4.16, "r²SCAN-D4": 4.27, "B2GP-PLYP-D3(BJ)": 4.42, "CCSD(T)": 4.39}, "agreement": "They agree on its sign, and span 0.32 eV (8% of ωB97M-V's).", "of_which_eV": {"zero-point": -0.17, "spin–orbit": 0.0}, "dissociation_energy_of_Ti(OMe)2⁻_into_these_in_ωB97M-V_eV": 4.69}, {"dissociative attachment": "e⁻ + Ti(OMe)2 → Ti(OMe) + OCH3⁻", "eV": {"ωB97M-V": 3.41, "PBE0-D3(BJ)": 3.39, "r²SCAN-D4": 3.45, "B2GP-PLYP-D3(BJ)": 3.63, "CCSD(T)": 3.73}, "agreement": "They agree on its sign, and span 0.34 eV (10% of ωB97M-V's).", "of_which_eV": {"zero-point": -0.18, "spin–orbit": 0.0}, "dissociation_energy_of_Ti(OMe)2⁻_into_these_in_ωB97M-V_eV": 4.0}, {"ion pair": "e⁻ + Ti(OMe)2 → Ti(OMe)⁺ + OCH3⁻ + e⁻", "eV": {"ωB97M-V": 9.46, "PBE0-D3(BJ)": 9.5, "r²SCAN-D4": 9.49, "B2GP-PLYP-D3(BJ)": 9.6, "CCSD(T)": 9.73}, "agreement": "They agree on its sign, and span 0.27 eV (3% of ωB97M-V's).", "of_which_eV": {"zero-point": -0.16, "spin–orbit": 0.0}}]}], "notes": ["In ωB97M-V the lowest dissociative ionisation here is e⁻ + Ti(OMe)2 → Ti(OMe)⁺ + OCH3 + 2 e⁻, at 10.92 eV. It's the lowest in the other methods too.", "In ωB97M-V the lowest dissociative attachment here is e⁻ + Ti(OMe)2 → Ti(OMe) + OCH3⁻, at 3.41 eV. It's the lowest in the other methods too."]}, "structures": [{"species": "Ti(OMe)2", "spin": "triplet", "⟨S²⟩_in_ωB97M-V": 2.0, "spins_relaxed": ["singlet", "triplet"], "electronic_energies_of_other_low_spins_over_this_one_eV": {"singlet": {"ωB97M-V": 0.29, "PBE0-D3(BJ)": 0.47, "r²SCAN-D4": 0.42, "B2GP-PLYP-D3(BJ)": 0.37, "note": "This is a mixture of spins (⟨S²⟩ is 1.00 in ωB97M-V), so the pure singlet's gap may differ much. It's probably about twice as large."}}, "in_ωB97X-D3(BJ)": {"parts": [{"part": "Ti", "count": 1, "Hirshfeld_charge_e": 0.5, "Hirshfeld_spin": 1.96}, {"part": "OMe", "count": 2, "distances_Å": {"Ti–O": 1.82}, "Hirshfeld_charge_e": -0.25, "Hirshfeld_spin": 0.02}], "angles_degrees": {"O–Ti–O": [166]}, "zero_point_energy_eV": 2.263, "atoms_Å": "Ti 0.000 0.000 0.000; C -0.006 -3.104 -0.817; O 0.044 -1.739 -0.536; H -0.899 -3.346 -1.405; H 0.876 -3.411 -1.391; H -0.035 -3.692 0.109; C -0.562 2.695 1.649; O -0.275 1.575 0.871; H -0.628 2.426 2.710; H -1.517 3.142 1.348; H 0.222 3.454 1.536"}}, {"species": "Ti(OMe)2⁺", "spin": "doublet", "⟨S²⟩_in_ωB97M-V": 0.75, "starts_relaxed": {"by the learned potential": 24, "by DFT": 2}, "in_ωB97X-D3(BJ)": {"parts": [{"part": "Ti", "count": 1, "Hirshfeld_charge_e": 1.07, "Hirshfeld_spin": 1.01}, {"part": "OMe", "count": 2, "distances_Å": {"Ti–O": 1.744}, "Hirshfeld_charge_e": -0.04, "Hirshfeld_spin": -0.01}], "angles_degrees": {"O–Ti–O": [136]}, "zero_point_energy_eV": 2.292, "atoms_Å": "Ti 0.000 0.000 0.000; C -0.462 -3.127 -0.053; O -0.195 -1.728 -0.126; H -1.123 -3.401 -0.876; H 0.481 -3.668 -0.137; H -0.939 -3.352 0.901; C -0.953 2.106 2.158; O -0.473 1.241 1.130; H -1.379 1.505 2.962; H -1.715 2.761 1.736; H -0.118 2.698 2.534"}}, {"species": "Ti(OMe)2⁻", "spin": "doublet", "⟨S²⟩_in_ωB97M-V": 0.77, "spins_relaxed": ["doublet", "quartet"], "electronic_energies_of_other_low_spins_over_this_one_eV": {"quartet": {"ωB97M-V": 0.7, "PBE0-D3(BJ)": 0.4, "r²SCAN-D4": 0.35, "B2GP-PLYP-D3(BJ)": 0.69}}, "starts_relaxed": {"by the learned potential": 40, "by DFT": 5}, "in_ωB97X-D3(BJ)": {"parts": [{"part": "Ti", "count": 1, "Hirshfeld_charge_e": -0.19, "Hirshfeld_spin": 1.04}, {"part": "OMe", "count": 2, "distances_Å": {"Ti–O": 1.846}, "Hirshfeld_charge_e": -0.4, "Hirshfeld_spin": -0.02}], "angles_degrees": {"O–Ti–O": [178]}, "zero_point_energy_eV": 2.221, "atoms_Å": "Ti 0.000 0.000 0.000; C 1.544 1.683 2.273; O 0.896 0.973 1.289; H 2.465 2.153 1.892; H 1.832 1.034 3.117; H 0.909 2.486 2.678; C -1.641 -1.774 -2.131; O -0.929 -1.006 -1.239; H -2.690 -1.891 -1.816; H -1.212 -2.785 -2.227; H -1.648 -1.324 -3.137"}}], "notes_on_the_results": {"doubts": ["ωB97M-V is 0.39 eV from CCSD(T) for Ti(OMe)2 → Ti(OMe) + OCH3 (and over 0.35 eV for 1 more threshold), so the main value is unsure.", "In the reference determinant of B2GP-PLYP-D3(BJ), Ti(OMe)2⁻ is a mixture of spins (⟨S²⟩ is 1.08, against 0.75 for a pure doublet), which makes B2GP-PLYP-D3(BJ) less sure.", "The methods disagree on the spin of Ti(OMe): the doublet is lower in ωB97M-V, by up to 0.06 eV. The relaxed Ti(OMe) is taken as the quartet in every method.", "In the reference determinant of B2GP-PLYP-D3(BJ), Ti(OMe)2⁻ at the neutral's structure is a mixture of spins (⟨S²⟩ is 1.12, against 0.75 for a pure doublet), which makes B2GP-PLYP-D3(BJ) less sure."]}, "run_times": ["ωB97X-D3(BJ) relaxations of a neutral species, with its vibrations, and its single points in four functionals and with spin–orbit coupling, and its ions at that structure, its Hartree–Fock orbitals and its dipole in small fields, in PySCF, 3 runs (5 to 11 atoms): 64 to 1,536 s each on 4 vCPUs (AMD EPYC).", "CCSD(T) in a quadruple-zeta basis, in PySCF, 6 runs (11 atoms): 862 to 3,225 s each on 16 vCPUs (AMD EPYC).", "search over the ions' shapes, conformers and spins, with the learned potential OrbMol-v2, 3 runs (5 to 11 atoms): 25 to 34 s each on 4 vCPUs (AMD EPYC, Intel Xeon).", "ωB97X-D3(BJ) relaxations of a cation, with its vibrations, and its single points in four functionals and with spin–orbit coupling, in PySCF, 3 runs (5 to 11 atoms): 71 to 902 s each on 4 vCPUs (AMD EPYC, Intel Xeon).", "ωB97X-D3(BJ) relaxations of an anion, with its vibrations, and its single points in four functionals and with spin–orbit coupling, in PySCF, 3 runs (5 to 11 atoms): 70 to 1,983 s each on 4 vCPUs (AMD EPYC, Intel Xeon).", "search over shapes, conformers and spins, with the learned potential OrbMol-v2 (6 atoms): 21 s on 4 vCPUs (AMD EPYC).", "CCSD(T) in a quadruple-zeta basis, in PySCF, 3 runs (6 atoms): 159 to 679 s each on 8 vCPUs (AMD EPYC, Intel Xeon).", "CCSD(T) in a quadruple-zeta basis, in PySCF, 3 runs (5 atoms): 11 to 30 s each on 4 vCPUs (AMD EPYC)."]}